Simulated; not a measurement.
{"formula": "Cu2In2O5", "space_group": "P2/c", "property": "magnetic ground state among collinear orders", "method": {"name": "r²SCAN", "program": "dft", "known_error": "On insulators without a U in our tests, it told rightly whether a magnet has a net moment or is an antiferromagnet in 124 of 135, missed measured ordered moments by 0.4 μB on average, and gave an order to 9 of 22 that really have none. Its competing phases and elements may have used any of our builds. Put on one zero, their energies agreed within 0.13 meV per atom in nine of ten, but about one magnetic run in fifty ended in another state."}, "notes": ["The moments are spins alone, and a site's is that within a sphere whose radius is about 0.4 of its atom's shortest bond.", "A label such as Cu1 counts that element's sites, in the structure's order."], "caution": "Some of these results are doubtful; see the notes after them.", "values": {"magnetic_order": "ferrimagnetic", "kind_of_order_is_decided_in_this_method": true, "net_moment_μB_per_formula_unit": 0.0, "site_moments_μB": {"Cu1": 0.65, "Cu2": -0.65, "O1": 0.19, "O2": -0.19, "O3": 0.16, "O4": 0.07, "O5": -0.07, "O6": -0.16}, "list_of_orders": [{"order": "the ground state's order (spins opposed in none of the Cu2–Cu2 pairs at 2.83 Å, none of the Cu1–Cu1 pairs at 2.83 Å and all of the Cu1–Cu2 pairs at 5.62 Å)", "energy_meV_per_magnetic_atom": -1.9}, {"order": "parallel spins", "energy_meV_per_magnetic_atom": 0}, {"order": "spins opposed in none of the Cu2–Cu2 pairs at 2.83 Å, all of the Cu1–Cu1 pairs at 2.83 Å and half of the Cu1–Cu2 pairs at 5.62 Å", "energy_meV_per_magnetic_atom": 2.6}, {"order": "spins opposed in all of the Cu2–Cu2 pairs at 2.83 Å, none of the Cu1–Cu1 pairs at 2.83 Å and half of the Cu1–Cu2 pairs at 5.62 Å", "energy_meV_per_magnetic_atom": 2.7}]}, "structure": {"cell": {"a": 13.386, "b": 3.296, "c": 10.577, "beta": 113.24}, "sites": [["Cu", "4g", 0.053, 0.0948, 0.4112], ["Cu", "4g", 0.4468, 0.4114, 0.3581], ["In", "4g", 0.165, 0.4574, 0.7459], ["In", "4g", 0.3354, 0.0364, 0.5811], ["O", "2e", 0, 0.4429, 0.25], ["O", "2f", 0.5, 0.0646, 0.25], ["O", "4g", 0.0973, 0.0406, 0.1025], ["O", "4g", 0.1938, 0.0423, 0.3941], ["O", "4g", 0.3064, 0.4766, 0.2007], ["O", "4g", 0.4027, 0.4569, 0.0051]], "relaxed_in": "r²SCAN", "starting_structure": "a calculated one from the Alexandria database"}, "ground_state": {"method": "r²SCAN", "program": "dft", "energy_above_hull_meV_per_atom": 25}, "notes_on_the_results": {"notes": ["By their coarse meshes of k-points, the list's energies can be several meV off.", "Its opposed Cu moments are equal, as in an antiferromagnet, and it counts as ferrimagnetic only because no symmetry relates their sites. Spins are parallel out to 5.33 Å, and opposed in all of the Cu1–Cu2 pairs at 5.62 Å and in all at 5.76 Å.", "This is the lowest state found from 56 collinear starts. The list's distances and energies, per Cu, are from rougher runs with fewer k-points, on the structure relaxed from parallel spins. With the full k-points, and relaxed only where that promised a gain, this state lies 1.9 meV per Cu below parallel spins. Relaxing this order promised next to no gain, so its structure is the one to which the parallel start relaxed. The list leaves out further states, from +3.5 up.", "Without a U, the gap in r²SCAN of a compound with moments on an open d shell can be several times too narrow."]}}